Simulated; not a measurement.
{"formula": "CrTa2O6", "space_group": "P-1", "property": "magnetic ground state among collinear orders", "method": {"name": "r²SCAN+U (U = 1 eV on Cr)", "program": "dft", "known_error": "On oxides and halides with a U in our tests, it told rightly whether a magnet has a net moment or is an antiferromagnet in 158 of 184, missed measured ordered moments by 0.3 μB on average, and gave an order to 10 of 11 that really have none. Its competing phases and elements may have used any of our builds. Put on one zero, their energies agreed within 0.13 meV per atom in nine of ten, but about one magnetic run in fifty ended in another state."}, "notes": ["The moments are spins alone, and a site's is that within a sphere whose radius is about 0.4 of its atom's shortest bond.", "A label such as Cr1 counts that element's sites, in the structure's order.", "The values with spin–orbit coupling rest on a further run, with no atom moved and the spins started along c. All the others leave it out.", "In our tests on oxides, the gap in r²SCAN with a U missed measured ones by 0.5 eV on average, and was about as often too wide as too narrow."], "caution": "Some of these results are doubtful; see the notes after them.", "structure": {"cell": {"a": 4.75, "b": 9.509, "c": 10.359, "alpha": 116.9, "beta": 90.69, "gamma": 90.25}, "sites": [["Cr", "1a", 0, 0, 0], ["Cr", "1c", 0, 0.5, 0], ["Cr", "1f", 0.5, 0, 0.5], ["Cr", "1h", 0.5, 0.5, 0.5], ["Ta", "2i", -0.0024, 0.3409, 0.6704], ["Ta", "2i", 0.0045, 0.1622, 0.3349], ["Ta", "2i", 0.5009, 0.8304, 0.1673], ["Ta", "2i", 0.4956, 0.6736, 0.8333], ["O", "2i", 0.1892, 0.3461, 0.5016], ["O", "2i", 0.1904, 0.8423, 0.4974], ["O", "2i", 0.1928, 0.5214, 0.8286], ["O", "2i", 0.2009, 0.6815, 0.1714], ["O", "2i", 0.2082, 0.0163, 0.8149], ["O", "2i", 0.2125, 0.1842, 0.1772], ["O", "2i", 0.2797, 0.6986, 0.6831], ["O", "2i", 0.2925, 0.2053, 0.6851], ["O", "2i", 0.2973, 0.0086, 0.3281], ["O", "2i", 0.3024, 0.8492, 0.0013], ["O", "2i", 0.3084, 0.5087, 0.3248], ["O", "2i", 0.3192, 0.3404, 1.0004]], "relaxed_in": "r²SCAN+U (U = 1 eV on Cr)", "starting_structure": "a calculated one from the Materials Project"}, "values": {"magnetic_order": "ferrimagnetic", "kind_of_order_is_decided_in_this_method": true, "net_moment_μB_per_formula_unit": 0.0, "site_moments_μB": {"Cr1": 3.05, "Cr2": 3.0, "Cr3": -3.06, "Cr4": -3.06, "Ta2": -0.04, "Ta3": 0.05, "Ta4": 0.04}, "with_spin_orbit": {"sizes_of_spin_moments_μB": {"Cr": 3.04}}, "without_it_on_the_same_k_points": {"sizes_of_spin_moments_μB": {"Cr": 3.04}}, "list_of_orders": [{"order": "the ground state's order (spins opposed in none of the Cr1–Cr1 pairs at 4.75 Å, none of the Cr3–Cr4 pairs at 4.75 Å and all of the Cr1–Cr3 pairs at 5.67 Å)", "energy_meV_per_magnetic_atom": -3.9}, {"order": "spins opposed in none of the Cr1–Cr1 pairs at 4.75 Å, none of the Cr3–Cr4 pairs at 4.75 Å and half of the Cr1–Cr3 pairs at 5.67 Å", "energy_meV_per_magnetic_atom": -2.3}, {"order": "parallel spins", "energy_meV_per_magnetic_atom": 0}, {"order": "spins opposed in all of the Cr1–Cr1 pairs at 4.75 Å, none of the Cr3–Cr4 pairs at 4.75 Å and none of the Cr1–Cr3 pairs at 5.67 Å", "energy_meV_per_magnetic_atom": 2.5}]}, "ground_state": {"method": "r²SCAN+U", "program": "dft", "energy_above_hull_meV_per_atom": 22}, "notes_on_the_results": {"notes": ["By their coarse meshes of k-points, the list's energies can be several meV off.", "The lowest calculated mixture of competing phases rests on the fitted energy of Cr, with which that metal's compounds are usually off by 0.1 eV for each of its atoms, and seldom by over 0.3. Alloys and other metal-rich compounds of Cr are left out in r²SCAN+U, and one of them might lower the mixture.", "Spins are parallel out to 4.75 Å, and opposed in all of the Cr1–Cr3 pairs at 5.67 Å and in all of the Cr2–Cr4 pairs at 5.67 Å.", "This is the lowest state found from 35 collinear starts. The list's distances and energies, per Cr, are from rougher runs with fewer k-points, on the structure relaxed from parallel spins. With the two compared states relaxed and with the full k-points, this state lies 4.2 meV per Cr below parallel spins. The list leaves out further states, from +0.7 up.", "The electrons with a U may settle in several states, and this is the lowest that a search found in this cell."]}}